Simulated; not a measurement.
{"formula": "MnRhAs", "space_group": "Pnma", "property": "magnetocrystalline anisotropy and orbital moments", "method": {"name": "r²SCAN with spin–orbit coupling, in the projected form, by second variation, summed by tetrahedra, without the spins' canting", "program": "dft", "known_error": "On 20 ferromagnetic metals in our tests, given their measured structures and orders, it had the measured easy direction for 16 and the anisotropy constant within a factor of two for 10, but another order can reverse its sign. r²SCAN has no unique form for spins that can tilt. On 60 random magnets with small cells, in the DFT code but with smearing, older PAW data and coarser k-meshes, the spin–orbit part in its multicollinear form, which we trust less, differed from the projected form's by a median of 21%, and had the other sign for 6."}, "notes": ["The anisotropy field is 2K/M, the magnetic hardness is √(K/μ₀M²), and the bound on the energy product is for a coercivity as large as that field.", "The anisotropy is for 0 K, and includes the dipolar energy. We haven't tested the orbital moments against measurements.", "The remaining notes are on the crystal's structure and ground state.", "r²SCAN can give a metal moments that are too large, or that the real one lacks, and can choose the wrong order.", "r²SCAN's large moments on Mn made several metals' volumes over 5% too large in our tests."], "values": {"anisotropy_constant_MJ_per_m3": 0.68, "anisotropy_energy_meV_per_magnetic_atom": 0.19, "easy_axis": "a", "hard_axis": "c", "direction_is_clear_of_the_k_point_error": true, "anisotropy_field_T": 1.8, "magnetic_hardness_parameter": 0.95, "bound_on_the_energy_product_kJ_per_m3": 189, "spin_magnetisation_T": 0.98, "orbital_moments_μB": {"spins along a": {"Mn": 0.019, "Rh": 0.014, "As": 0.001}, "spins along b": {"Mn": 0.019, "Rh": 0.009, "As": 0.002}}}, "structure": {"cell": {"a": 6.344, "b": 3.894, "c": 7.323}, "sites": [["Mn", "4c", 0.0327, 0.25, 0.1735], ["Rh", "4c", 0.1524, 0.25, 0.5588], ["As", "4c", 0.2603, 0.25, 0.875]], "relaxed_in": "r²SCAN", "starting_structure": "a calculated one from the Open Quantum Materials Database"}, "ground_state": {"method": "r²SCAN", "program": "dft", "energy_above_hull_meV_per_atom": 9, "magnetic_order": "ferromagnetic"}, "notes_on_the_results": {"notes": ["Spin–orbit coupling is added to the collinear state by second variation. In r²SCAN the spin moments within atomic spheres are Mn 3.91, Rh −0.05, As −0.08 μB.", "The easiest direction is a. Spins along b cost 0.193 meV per magnetic atom more, and along c, the hardest, 0.414. The barrier between the first two is K = 0.68 MJ/m³, to within about 0.05 from the k-points and how they are summed.", "In meV per magnetic atom, the energy along b less that along a is made of +0.194 from spin–orbit coupling in second variation with smearing, −0.002 from removing the smearing and +0.001 from the dipolar fields between the atoms (without a sample's shape). Half the change in each element's spin–orbit energy is Mn +0.003, Rh +0.187, As −0.009. That splits what two elements cause together equally between them, and would add up to the first part if second order were exact.", "Orbital moments are means over a site's atoms, projected on orthogonalised (Löwdin) atomic orbitals, in second variation, and positive where parallel to the atom's spin.", "The dipolar part is summed over the spin density of the run without spin–orbit coupling. It leaves out each atom's field on itself, taking an atom to be all the points that lie nearest to it. With touching spheres as the atoms, it would be +0.002 meV per magnetic atom, in place of +0.001.", "In its projected form, r²SCAN sees the spin density only along the direction that is being tested, so a tilt of the spins away from that direction has no exchange field. Symmetry lets the spins cant when they lie along some of these directions. The projected form leaves out the energy of that canting, which can exceed the whole anisotropy, and reverse its sign.", "The finest k-mesh has 2,000 points. The directions' energies are summed on it by tetrahedra, which have no smearing but converge more slowly with the k-mesh. The density, the spin and orbital moments and the elements' shares have a Gaussian smearing of 0.1 eV. The PAW data and the cutoff, of 528 eV, are the defaults of the DFT code.", "The remaining notes are on the crystal's structure and ground state.", "The crystal lies 9 meV per atom above another structure of this formula, a measured one (COD 1008986) in space group P-62m."]}, "run_times": {"this_property": ["r²SCAN single point (12 atoms, 250 k-points, spin-polarised): 20 s on 8 vCPUs (Intel Xeon).", "NumPy and SciPy, dipolar sum over the spin density: 4 s on 8 vCPUs (Intel Xeon).", "r²SCAN single point with force-theorem magnetic anisotropy, continued from the converged state (12 atoms, 250 k-points, 2,000-point k-mesh for the non-self-consistent bands, spin-polarised): 3.9 min on 8 vCPUs (Intel Xeon).", "Together these used 35 vCPU-minutes."]}}